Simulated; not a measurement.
{"formula": "Pt5Sn", "space_group": "C2/m", "property": "plasma frequency and Fermi velocity", "method": {"name": "r²SCAN", "program": "The DFT code and BoltzTraP2 26.3.1", "known_error": "In our tests on 28 metals, its plasma frequencies missed the measured ones by 13% in the median and were mostly too high, most of all in the magnets Fe and FeSn, at 1.7 and 2.6 times the measured."}, "notes": ["BoltzTraP2 interpolated the bands from 578 irreducible k-points. The sums over the Fermi surface are at 300 K, without spin–orbit coupling. The plasma frequency is Drude's, unscreened. All electrons are taken to have one mean free path λ, which isn't calculated. Correlations that make electrons heavier are left out."], "caution": "The crystal's structure or ground state is in some doubt; see the notes after the results.", "structure": {"cell": {"a": 8.761, "b": 4.045, "c": 5.648, "beta": 106.79}, "sites": [["Pt", "2a", 0, 0, 0], ["Pt", "4i", 0.3343, 0, 0.1666], ["Pt", "4i", 0.3327, 0, 0.6711], ["Sn", "2c", 0, 0, 0.5]], "relaxed_in": "r²SCAN", "starting_structure": "a calculated one from the Open Quantum Materials Database"}, "values": {"plasma_frequency_eV": 3.98, "rms_fermi_velocity_1e5_m_per_s": 3.38, "resistivity_times_mean_free_path_1e-16_ohm_m2": 12.5, "lowest_plasma_frequency_eV": 3.77, "highest_plasma_frequency_eV": 4.24, "resistivity_times_mean_free_path_along_best_axis_1e-16_ohm_m2": 11.7, "resistivity_times_mean_free_path_along_worst_axis_1e-16_ohm_m2": 14.2}, "ground_state": {"method": "r²SCAN", "program": "dft", "energy_above_hull_meV_per_atom": 36, "magnetic_order": "none"}, "notes_on_the_results": {"notes": ["The plasma frequency is 4.24 eV at 6° from c, 3.93 along b and 3.77 at 6° from the normal to the bc plane, with a root mean square of 3.98. On their own k-mesh, these sums have 0.85 states per eV and atom at the Fermi level.", "The resistivity times λ is 11.7 × 10⁻¹⁶ Ω m² along b, 11.9 along c and 14.2 normal to the bc plane, with a harmonic mean of 12.5.", "The remaining notes are on the crystal's structure and ground state.", "Another structure of this formula, one from Alexandria in space group Cmmm, lies 8 meV per atom below the crystal."]}, "run_times": {"this_property": ["r²SCAN single point with band energies (6 atoms, 480 k-points, bands at 239 k-points): 43 s on 4 vCPUs (Intel Xeon).", "r²SCAN single point with band energies, 2 runs (6 atoms, 480 k-points): 9 s (bands at 320 k-points) and 12 s (bands at 578 k-points) on 16 vCPUs (AMD EPYC).", "BoltzTraP2, band interpolation and Boltzmann transport, 2 runs (6 atoms, 6 bands): 9 s (239 irreducible k-points) and 10 s (578 irreducible k-points) on 4 vCPUs (AMD EPYC).", "Together these used 9.7 vCPU-minutes."]}}